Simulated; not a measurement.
{"formula": "Ca2Zn3In", "space_group": "Fmmm", "property": "optical response and colour of a metal", "method": {"name": "r²SCAN", "program": "dft", "known_error": "In our tests on 21 metals, its reflectance near 633 nm missed the measured one by 4 percentage points in the median, but by 19 to 28 in copper, TiN and AuAl₂, and in an earlier test by 38 in VN."}, "notes": ["The spectrum is that of independent particles, without local fields or spin–orbit coupling. The free electrons' damping isn't calculated, but taken as 0.1 eV. The transitions between bands are smeared by 0.1 eV, and their lifetimes, which would smooth peaks and dips, are left out.", "A reflectance is a flat surface's at normal incidence, and the colour is that of its mirror reflection in daylight. They and ε are means over polarisations. The film is free-standing and has that mean ε, and the sunlight is AM1.5G. The sphere is far smaller than the wavelength, and a value for a range is a mean over photon energy.", "The lowest plasmon is taken as the first energy at which ε₁ rises through zero with an ε₂ under 2, or under 5 if that zero is sharp. The strongest peak of energy loss can lie far higher. Over 8 eV ε₁ often grazes zero, so the plasmon can be many eV wide, and another zero could have counted. Its energy hasn't been tested against measurement."], "caution": "The crystal's structure or ground state is in some doubt; see the notes after the results.", "values": {"unscreened_plasma_energy_of_free_electrons_eV": 4.93, "least_unscreened_plasma_energy_over_polarisations_eV": 4.4, "polarisation_of_plasmon_and_onset": "along a", "lowest_plasmon_eV": 11.77, "interband_onset_eV": null, "reflectance_percent": {"450 nm": 55, "550 nm": 64, "633 nm": 73, "650 nm": 76}, "permittivity_at_633_nm": {"ε1": -14, "ε2": 9.8}, "interband_ε2": {"0.5 eV": 37, "0.75 eV": 25, "1 eV": 28, "1.25 eV": 32, "1.5 eV": 24, "2 eV": 8.8, "3 eV": 5.3, "5 eV": 4.9}, "plasmonic_quality_−ε1/ε2_at_633_nm": 1.4, "colour_CIELAB": {"L*": 84, "a*": 1, "b*": 9, "C*": 9}, "sunlight_absorbed_by_an_opaque_piece_percent": 30, "daylight_through_a_10_nm_film_percent": 43, "width_of_hyperbolic_range_eV": 0.0, "absorption_of_a_small_sphere_in_water_um2_per_um3": {"400 to 700 nm": 36, "700 to 1350 nm": 3.4}, "mean_interband_ε2_from_800_to_2500_nm": 28}, "structure": {"cell": {"a": 7.404, "b": 9.208, "c": 15.963}, "sites": [["Ca", "8f", 0.25, 0.25, 0.25], ["Ca", "8g", 0.2462, 0, 0], ["Zn", "8i", 0, 0, 0.162], ["Zn", "16m", 0, 0.2431, 0.0807], ["In", "8i", 0, 0, 0.3341]], "relaxed_in": "r²SCAN", "starting_structure": "a calculated one from the Alexandria database"}, "ground_state": {"method": "r²SCAN", "program": "dft", "energy_above_hull_meV_per_atom": 34, "magnetic_order": "none"}, "notes_on_the_results": {"notes": ["The free electrons' plasma energy is 4.93 eV (5.7 along a, 4.4 along b and 4.6 along c). The plasmon is given for light polarised along a, where the crystal conducts best. That polarisation's ε₁ first rises through zero at 2.49 eV, but with an ε₂ of 6.7 that is too damped to count as a plasmon. The lowest zero that is sharp, or has little loss, is the plasmon at 11.77 eV. By axis, the lowest plasmons are: none under 8 eV (a zero at 2.49 eV is too damped) along a, 3.08 eV along b and 3.08 eV along c.", "Up to 8 eV, the mean ε₂ of the transitions between bands has a local peak of 8.9 at 3.7 eV. For light polarised along a, the ε₂ of the transitions between bands is already over 1 at 0.3 eV, the lowest energy that is looked at, so no onset is given. A clear window, in which it stays under 1 just above the plasmon, is looked for only where the plasmon lies under 5 eV.", "At 633 nm, by axis, ε is −4.0 + 2.9i along a, −19 + 14i along b and −19 + 13i along c. Depending on the polarisation, it reflects 63% along a, 78% along b and 79% along c, a contrast of 16 points.", "Between 0.5 and 5 eV, a small sphere of it in water absorbs with its most prominent peak at 2.87 eV, where its cross-section for each volume is 71 μm² per μm³ and ε is −3.1 + 3.2i for the polarisation that absorbs most. By 5 eV that cross-section has risen further, to 102. The sphere's plasmon needs ε₁ near −3.5 and a small ε₂.", "From 3.09 eV to 3.77 eV, ε₁ is negative for one polarisation and positive for another, and that is the widest of several such stretches. But to count as hyperbolic it has to be larger in size than ε₂ in both, and no such range is 0.05 eV wide. Within that stretch it comes nearest at 3.24 eV, where ε is −3.6 + 6.6i along a, 2.5 + 4.8i along b and 2.6 + 4.3i along c.", "The remaining notes are on the crystal's structure and ground state.", "Another structure of this formula, one built by analogy with a form of Ca₂Zn₃Ga, in space group Cm, lies 26 meV per atom below the crystal."]}, "run_times": {"this_property": ["r²SCAN single point with independent-particle optics (12 atoms, 240 k-points, 120-point k-mesh for the optics, 168 bands, k·p interpolation between the k-points): 3.6 min on 4 vCPUs (AMD EPYC)."]}}